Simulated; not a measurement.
{"material": "Cd₀.₃₁₂₅Mg₀.₆₈₇₅S/Ge on GaAs(110)", "family": "junctions between semiconductors of different families", "design": {"substrate": "GaAs", "face": "110", "first": "Cd0.3125Mg0.6875S", "second": "Ge"}, "junction": "Cd₀.₃₁₂₅Mg₀.₆₈₇₅S/Ge on GaAs(110)", "substrate": "GaAs", "face": "110", "method": "VASP. Each layer is strained to the substrate's lattice and relaxed in r²SCAN+rVV10. Its band edges are HSE06's, plus the shift that spin–orbit coupling gives the valence edge in r²SCAN. A superlattice of the two, relaxed in r²SCAN, lines them up. An alloy's conduction edge is the centre of its lowest unfolded valley. Its valence edge comes from the centre of its cell's three top levels, split again by the standard three-band formula, with its parents' calculated splitting under this strain and the cell's own strength of spin–orbit coupling.", "check_against_measurements": {"summary": "Against 14 measured junctions between families, the barrier for holes missed by 0.38 eV on average and by up to 0.75. Ten have germanium or its tin alloy as one side, six of them from one laboratory, and all ten steps came out too large in size. Only two join a III–V to a II–VI, and both came out about 0.2 eV too small. The other two, with silicon and copper chloride, came out 0.6 eV too small, and silicon-rich layers were left out of these rules after that was seen. Ten were measured on (001), where the offset depends on the interface's make-up, and all were calculated on (110). Barriers for electrons missed by 0.34 on average, their changes were no better than predicting none, and the gaps weren't scored.", "properties": {"barrier for holes": {"bar": "missed, with values 0.38 eV off on average against a bar of 0.34, though its error in a change is 0.17 where predicting no change has 0.49", "least_change_taken_as_resolved": "0.65 eV"}}, "failed": {"barrier for electrons": "an error in a change of 0.34 eV, against a bar of 0.17 and 0.33 for predicting no change"}}, "limits": "The atoms are at rest and the interfaces abrupt. Each layer is taken as coherent and uniform, whether or not it could be grown so. This method's gaps are mostly too small, by up to about 0.3 eV in cubic III–V compounds, 0.5 in cubic II–VI ones and 0.9 in ZnO, so it can close a narrow gap that is really open. Real interfaces between families mix and dope each other, which is left out. Against the centre of the top levels in cells of 256 atoms, in r²SCAN without spin–orbit coupling, an alloy's valence edge was mostly within 0.04 eV, but up to 0.12 too low in alloys of very unlike anions, whose highest, partly localised level lay up to 0.18 above it. The small cell also mixes the valleys, so the conduction edge can lie 0.3 eV above the cell's lowest level, and is then uncertain by about 0.1.", "definition": "A barrier is the step in energy that a carrier meets in passing from the first layer into the second, as the mean of the superlattice's two interfaces. For electrons it is the second layer's conduction edge less the first's, and for holes the first layer's valence edge less the second's.", "barriers_eV": {"HSE06": {"electrons": -0.119, "holes": -2.606}, "HSE06 with spin–orbit coupling": {"electrons": -0.119, "holes": -2.693}}, "alignment_as_calculated": "of type I, with both carriers in the second layer, though its smaller barrier is near enough to zero for the method's error to change the type", "first_layer": {"material": "Cd0.3125Mg0.6875S", "cell": "one special quasirandom structure of 32 atoms", "unstrained_a_by_Vegards_law_A": 5.714, "mean_strain_in_plane_percent": -1.1, "strain_along_growth_axis_percent": 1.2, "mean_tensile_stress_in_plane_GPa": -0.9, "mean_bond_lengths_A": {"Cd–S": 2.527, "Mg–S": 2.44}, "band_gap_eV": {"HSE06": 3.532, "HSE06 with spin–orbit coupling": 3.524}, "HSE06_valleys_above_conduction_edge_eV": {"Γ": [0.0], "X": [1.05, 1.05, 1.0], "Δ": [1.22, 1.22, 1.17], "L": [1.82, 1.8, 1.65, 1.66]}, "splitting_of_top_two_valence_bands_from_its_parents_under_this_strain_eV": 0.048, "small_cells_own_highest_level_above_the_valence_edge_eV": 0.022, "structure_before_relaxing": {"cell_A": [[7.992, 0.0, 0.0], [0.0, 11.302, 0.0], [0.0, 0.0, 8.135]], "symbols": ["Cd", "S", "Mg", "S", "Cd", "S", "Cd", "S", "Mg", "S", "Cd", "S", "Mg", "S", "Mg", "S", "Cd", "S", "Mg", "S", "Mg", "S", "Mg", "S", "Mg", "S", "Mg", "S", "Mg", "S", "Mg", "S"], "positions_A": [[0.0, 0.0, 1.017], [0.0, 1.413, 3.051], [1.998, 2.826, 3.051], [1.998, 4.238, 1.017], [0.0, 0.0, 5.084], [0.0, 1.413, 7.118], [1.998, 2.826, 7.118], [1.998, 4.238, 5.084], [0.0, 5.651, 1.017], [0.0, 7.064, 3.051], [1.998, 8.476, 3.051], [1.998, 9.889, 1.017], [0.0, 5.651, 5.084], [0.0, 7.064, 7.118], [1.998, 8.476, 7.118], [1.998, 9.889, 5.084], [3.996, 0.0, 1.017], [3.996, 1.413, 3.051], [5.994, 2.826, 3.051], [5.994, 4.238, 1.017], [3.996, 0.0, 5.084], [3.996, 1.413, 7.118], [5.994, 2.826, 7.118], [5.994, 4.238, 5.084], [3.996, 5.651, 1.017], [3.996, 7.064, 3.051], [5.994, 8.476, 3.051], [5.994, 9.889, 1.017], [3.996, 5.651, 5.084], [3.996, 7.064, 7.118], [5.994, 8.476, 7.118], [5.994, 9.889, 5.084]]}, "structure_after_relaxing": {"cell_A": [[7.992, 0.0, 0.0], [0.0, 11.302, 0.0], [0.0, 0.0, 8.178]], "symbols": ["Cd", "S", "Mg", "S", "Cd", "S", "Cd", "S", "Mg", "S", "Cd", "S", "Mg", "S", "Mg", "S", "Cd", "S", "Mg", "S", "Mg", "S", "Mg", "S", "Mg", "S", "Mg", "S", "Mg", "S", "Mg", "S"], "positions_A": [[-0.021, 0.009, 1.025], [-0.013, 1.495, 3.066], [2.0, 2.855, 3.067], [2.001, 4.283, 1.082], [-0.044, -0.016, 5.097], [-0.062, 1.461, 7.146], [2.016, 2.888, 7.143], [1.999, 4.297, 5.038], [-0.003, 5.673, 1.02], [-0.058, 6.996, 3.07], [2.013, 8.44, 3.09], [2.006, 9.82, 0.975], [-0.004, 5.673, 5.112], [0.002, 7.034, 7.151], [2.0, 8.442, 7.154], [2.048, 9.872, 5.177], [4.021, 0.036, 1.037], [4.007, 1.463, 3.131], [5.992, 2.905, 3.069], [5.994, 4.246, 1.017], [3.999, 0.023, 5.11], [4.072, 1.421, 7.1], [5.993, 2.907, 7.154], [5.999, 4.252, 5.116], [4.003, 5.666, 1.017], [4.067, 6.974, 3.066], [5.991, 8.446, 3.07], [5.99, 9.749, 1.023], [4.007, 5.665, 5.114], [3.991, 7.02, 7.154], [5.988, 8.438, 7.149], [5.908, 9.794, 5.105]]}}, "second_layer": {"material": "Ge", "cell": "four atoms", "unstrained_a_by_Vegards_law_A": 5.65, "mean_strain_in_plane_percent": 0.02, "strain_along_growth_axis_percent": 0.04, "mean_tensile_stress_in_plane_GPa": -0.0, "mean_bond_lengths_A": {"Ge–Ge": 2.447}, "band_gap_eV": {"HSE06": 0.806, "HSE06 with spin–orbit coupling": 0.711}, "HSE06_valleys_above_conduction_edge_eV": {"L": [0.0, 0.0, -0.0, -0.0], "Γ": [0.08], "Δ": [0.24, 0.24, 0.24], "X": [0.44, 0.44, 0.44]}, "r2SCAN_splitting_of_top_two_valence_bands_eV": 0.002, "structure_before_relaxing": {"cell_A": [[3.996, 0.0, 0.0], [0.0, 5.651, 0.0], [0.0, 0.0, 3.995]], "symbols": ["Ge", "Ge", "Ge", "Ge"], "positions_A": [[0.0, 0.0, 0.999], [0.0, 1.413, 2.996], [1.998, 2.826, 2.996], [1.998, 4.238, 0.999]]}, "structure_after_relaxing": {"cell_A": [[3.996, 0.0, 0.0], [0.0, 5.651, 0.0], [0.0, 0.0, 3.997]], "symbols": ["Ge", "Ge", "Ge", "Ge"], "positions_A": [[0.0, 0.0, 0.999], [-0.0, 1.413, 2.998], [1.998, 2.826, 2.998], [1.998, 4.238, 0.999]]}}, "superlattice_before_relaxing": {"cell_A": [[7.992, 0.0, 0.0], [0.0, 11.302, 0.0], [0.0, 0.0, 32.343]], "symbols": ["Cd", "S", "Mg", "S", "Cd", "S", "Cd", "S", "Mg", "S", "Cd", "S", "Mg", "S", "Mg", "S", "Cd", "S", "Mg", "S", "Mg", "S", "Mg", "S", "Mg", "S", "Mg", "S", "Mg", "S", "Mg", "S", "Cd", "S", "Mg", "S", "Cd", "S", "Cd", "S", "Mg", "S", "Cd", "S", "Mg", "S", "Mg", "S", "Cd", "S", "Mg", "S", "Mg", "S", "Mg", "S", "Mg", "S", "Mg", "S", "Mg", "S", "Mg", "S", "Ge", "Ge", "Ge", "Ge", "Ge", "Ge", "Ge", "Ge", "Ge", "Ge", "Ge", "Ge", "Ge", "Ge", "Ge", "Ge", "Ge", "Ge", "Ge", "Ge", "Ge", "Ge", "Ge", "Ge", "Ge", "Ge", "Ge", "Ge", "Ge", "Ge", "Ge", "Ge", "Ge", "Ge", "Ge", "Ge", "Ge", "Ge", "Ge", "Ge", "Ge", "Ge", "Ge", "Ge", "Ge", "Ge", "Ge", "Ge", "Ge", "Ge", "Ge", "Ge", "Ge", "Ge", "Ge", "Ge", "Ge", "Ge", "Ge", "Ge", "Ge", "Ge", "Ge", "Ge"], "positions_A": [[7.97, 0.009, 1.025], [7.979, 1.495, 3.066], [2.0, 2.855, 3.067], [2.001, 4.283, 1.082], [7.948, 11.286, 5.097], [7.93, 1.461, 7.146], [2.016, 2.888, 7.143], [1.999, 4.297, 5.038], [7.988, 5.673, 1.02], [7.933, 6.996, 3.07], [2.013, 8.44, 3.09], [2.006, 9.82, 0.975], [7.988, 5.673, 5.112], [0.002, 7.034, 7.151], [2.0, 8.442, 7.154], [2.048, 9.872, 5.177], [4.021, 0.036, 1.037], [4.007, 1.463, 3.131], [5.992, 2.905, 3.069], [5.994, 4.246, 1.017], [3.999, 0.023, 5.11], [4.072, 1.421, 7.1], [5.993, 2.907, 7.154], [5.999, 4.252, 5.116], [4.003, 5.666, 1.017], [4.067, 6.974, 3.066], [5.991, 8.446, 3.07], [5.99, 9.749, 1.023], [4.007, 5.665, 5.114], [3.991, 7.02, 7.154], [5.988, 8.438, 7.149], [5.908, 9.794, 5.105], [7.97, 0.009, 9.203], [7.979, 1.495, 11.244], [2.0, 2.855, 11.245], [2.001, 4.283, 9.26], [7.948, 11.286, 13.275], [7.93, 1.461, 15.324], [2.016, 2.888, 15.321], [1.999, 4.297, 13.215], [7.988, 5.673, 9.198], [7.933, 6.996, 11.248], [2.013, 8.44, 11.268], [2.006, 9.82, 9.152], [7.988, 5.673, 13.29], [0.002, 7.034, 15.328], [2.0, 8.442, 15.332], [2.048, 9.872, 13.355], [4.021, 0.036, 9.215], [4.007, 1.463, 11.309], [5.992, 2.905, 11.247], [5.994, 4.246, 9.195], [3.999, 0.023, 13.288], [4.072, 1.421, 15.278], [5.993, 2.907, 15.332], [5.999, 4.252, 13.294], [4.003, 5.666, 9.195], [4.067, 6.974, 11.243], [5.991, 8.446, 11.247], [5.99, 9.749, 9.201], [4.007, 5.665, 13.292], [3.991, 7.02, 15.331], [5.988, 8.438, 15.327], [5.908, 9.794, 13.283], [0.0, 0.0, 17.355], [0.0, 1.413, 19.353], [1.998, 2.826, 19.353], [1.998, 4.238, 17.355], [0.0, 0.0, 21.352], [0.0, 1.413, 23.35], [1.998, 2.826, 23.35], [1.998, 4.238, 21.352], [0.0, 0.0, 25.348], [0.0, 1.413, 27.347], [1.998, 2.826, 27.347], [1.998, 4.238, 25.348], [0.0, 0.0, 29.345], [0.0, 1.413, 31.344], [1.998, 2.826, 31.344], [1.998, 4.238, 29.345], [0.0, 5.651, 17.355], [0.0, 7.064, 19.353], [1.998, 8.477, 19.353], [1.998, 9.889, 17.355], [0.0, 5.651, 21.352], [0.0, 7.064, 23.35], [1.998, 8.477, 23.35], [1.998, 9.889, 21.352], [0.0, 5.651, 25.348], [0.0, 7.064, 27.347], [1.998, 8.477, 27.347], [1.998, 9.889, 25.348], [0.0, 5.651, 29.345], [0.0, 7.064, 31.344], [1.998, 8.477, 31.344], [1.998, 9.889, 29.345], [3.996, 0.0, 17.355], [3.996, 1.413, 19.353], [5.994, 2.826, 19.353], [5.994, 4.238, 17.355], [3.996, 0.0, 21.352], [3.996, 1.413, 23.35], [5.994, 2.826, 23.35], [5.994, 4.238, 21.352], [3.996, 0.0, 25.348], [3.996, 1.413, 27.347], [5.994, 2.826, 27.347], [5.994, 4.238, 25.348], [3.996, 0.0, 29.345], [3.996, 1.413, 31.344], [5.994, 2.826, 31.344], [5.994, 4.238, 29.345], [3.996, 5.651, 17.355], [3.996, 7.064, 19.353], [5.994, 8.477, 19.353], [5.994, 9.889, 17.355], [3.996, 5.651, 21.352], [3.996, 7.064, 23.35], [5.994, 8.477, 23.35], [5.994, 9.889, 21.352], [3.996, 5.651, 25.348], [3.996, 7.064, 27.347], [5.994, 8.477, 27.347], [5.994, 9.889, 25.348], [3.996, 5.651, 29.345], [3.996, 7.064, 31.344], [5.994, 8.477, 31.344], [5.994, 9.889, 29.345]]}, "superlattice_after_relaxing": {"cell_A": [[7.992, 0.0, 0.0], [0.0, 11.302, 0.0], [0.0, 0.0, 32.343]], "symbols": ["Cd", "S", "Mg", "S", "Cd", "S", "Cd", "S", "Mg", "S", "Cd", "S", "Mg", "S", "Mg", "S", "Cd", "S", "Mg", "S", "Mg", "S", "Mg", "S", "Mg", "S", "Mg", "S", "Mg", "S", "Mg", "S", "Cd", "S", "Mg", "S", "Cd", "S", "Cd", "S", "Mg", "S", "Cd", "S", "Mg", "S", "Mg", "S", "Cd", "S", "Mg", "S", "Mg", "S", "Mg", "S", "Mg", "S", "Mg", "S", "Mg", "S", "Mg", "S", "Ge", "Ge", "Ge", "Ge", "Ge", "Ge", "Ge", "Ge", "Ge", "Ge", "Ge", "Ge", "Ge", "Ge", "Ge", "Ge", "Ge", "Ge", "Ge", "Ge", "Ge", "Ge", "Ge", "Ge", "Ge", "Ge", "Ge", "Ge", "Ge", "Ge", "Ge", "Ge", "Ge", "Ge", "Ge", "Ge", "Ge", "Ge", "Ge", "Ge", "Ge", "Ge", "Ge", "Ge", "Ge", "Ge", "Ge", "Ge", "Ge", "Ge", "Ge", "Ge", "Ge", "Ge", "Ge", "Ge", "Ge", "Ge", "Ge", "Ge", "Ge", "Ge", "Ge", "Ge"], "positions_A": [[7.969, -0.034, 0.945], [7.989, 1.263, 3.151], [2.012, 2.588, 3.079], [2.0, 4.032, 1.037], [7.968, 11.029, 5.148], [7.932, 1.213, 7.188], [2.018, 2.641, 7.119], [1.999, 4.065, 5.022], [7.986, 5.471, 1.093], [7.923, 6.745, 3.155], [2.008, 8.182, 3.05], [2.001, 9.685, 0.991], [7.97, 5.399, 5.172], [-0.005, 6.77, 7.186], [2.0, 8.159, 7.132], [2.055, 9.592, 5.164], [4.019, -0.017, 0.984], [3.997, 1.213, 3.236], [5.979, 2.598, 3.109], [5.992, 4.021, 1.041], [4.009, -0.269, 5.154], [4.062, 1.153, 7.125], [5.98, 2.628, 7.146], [5.993, 3.988, 5.125], [4.001, 5.469, 1.073], [4.069, 6.725, 3.14], [5.988, 8.197, 3.056], [5.991, 9.628, 1.05], [4.017, 5.4, 5.169], [3.996, 6.759, 7.188], [5.986, 8.172, 7.128], [5.926, 9.533, 5.097], [7.971, -0.243, 9.244], [7.987, 1.253, 11.282], [2.009, 2.612, 11.217], [2.001, 4.034, 9.241], [7.972, 11.05, 13.326], [7.967, 1.247, 15.395], [2.028, 2.811, 15.403], [1.999, 4.05, 13.163], [7.971, 5.393, 9.213], [7.918, 6.717, 11.266], [2.005, 8.152, 11.202], [2.0, 9.559, 9.115], [7.977, 5.375, 13.301], [-0.006, 6.864, 15.305], [1.999, 8.292, 15.291], [2.053, 9.617, 13.261], [4.017, -0.228, 9.242], [3.996, 1.206, 11.334], [5.979, 2.62, 11.211], [5.986, 3.969, 9.18], [3.998, -0.251, 13.296], [4.026, 1.175, 15.316], [5.974, 2.652, 15.27], [5.992, 3.976, 13.236], [4.013, 5.395, 9.213], [4.073, 6.704, 11.266], [5.989, 8.178, 11.205], [5.991, 9.492, 9.175], [4.009, 5.378, 13.308], [3.998, 6.857, 15.32], [5.988, 8.309, 15.261], [5.923, 9.577, 13.185], [-0.006, 0.094, 17.455], [-0.007, 1.691, 19.325], [1.999, 3.092, 19.386], [2.004, 4.436, 17.362], [0.002, 0.271, 21.327], [0.001, 1.69, 23.323], [2.0, 3.1, 23.376], [2.0, 4.501, 21.377], [-0.0, 0.272, 25.314], [-0.0, 1.676, 27.31], [1.999, 3.087, 27.372], [2.0, 4.512, 25.374], [-0.0, 0.269, 29.3], [-0.003, 1.594, 31.332], [1.999, 2.978, 31.244], [1.999, 4.546, 29.35], [-0.031, 5.777, 17.446], [-0.001, 7.361, 19.332], [1.998, 8.773, 19.352], [1.993, 10.007, 17.25], [0.002, 5.914, 21.32], [0.002, 7.334, 23.324], [1.999, 8.749, 23.362], [1.998, 10.157, 21.363], [0.001, 5.926, 25.329], [0.001, 7.338, 27.325], [1.999, 8.751, 27.366], [1.999, 10.163, 25.361], [0.002, 5.956, 29.335], [0.004, 7.164, 31.45], [1.998, 8.564, 31.262], [1.997, 10.159, 29.382], [4.003, 0.086, 17.433], [4.004, 1.69, 19.307], [5.995, 3.115, 19.355], [5.989, 4.346, 17.248], [3.996, 0.269, 21.315], [3.997, 1.687, 23.318], [5.994, 3.101, 23.363], [5.994, 4.505, 21.363], [3.998, 0.272, 25.314], [3.997, 1.674, 27.315], [5.994, 3.089, 27.368], [5.994, 4.512, 25.366], [3.997, 0.267, 29.31], [4.0, 1.591, 31.347], [5.993, 2.982, 31.237], [5.994, 4.553, 29.346], [4.028, 5.784, 17.461], [4.001, 7.369, 19.339], [5.997, 8.774, 19.366], [5.999, 9.989, 17.255], [3.996, 5.916, 21.322], [3.996, 7.335, 23.325], [5.995, 8.748, 23.366], [5.996, 10.162, 21.371], [3.997, 5.926, 25.328], [3.996, 7.339, 27.322], [5.995, 8.749, 27.376], [5.995, 10.16, 25.367], [3.995, 5.956, 29.33], [3.992, 7.167, 31.441], [5.995, 8.557, 31.277], [5.995, 10.157, 29.396]]}, "run_times": ["r²SCAN+rVV10 relaxation of a strained layer in VASP, 2 runs (4 to 32 atoms): 121 to 4,732 s each on 16 vCPUs (AMD EPYC, Intel Xeon).", "r²SCAN and HSE06 levels of a strained layer in VASP, 2 runs (4 to 32 atoms): 413 to 885 s each on 16 vCPUs (AMD EPYC).", "r²SCAN levels of a strained layer, without and with spin–orbit coupling, in VASP, 2 runs (4 to 32 atoms): 45 to 440 s each on 16 vCPUs (AMD EPYC, Intel Xeon).", "r²SCAN relaxation of the superlattice in VASP (128 atoms): 3,708 s on 60 vCPUs (AMD EPYC)."]}